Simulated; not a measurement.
{"formula": "LaNi2SnSb", "space_group": "P4/nmm", "property": "plasma frequency and Fermi velocity", "method": {"name": "r²SCAN", "program": "The DFT code and BoltzTraP2 26.3.1", "known_error": "In our tests on 28 metals, its plasma frequencies missed the measured ones by 13% in the median and were mostly too high, most of all in the magnets Fe and FeSn, at 1.7 and 2.6 times the measured."}, "notes": ["BoltzTraP2 interpolated the bands from 252 irreducible k-points. The sums over the Fermi surface are at 300 K, without spin–orbit coupling. The plasma frequency is Drude's, unscreened. All electrons are taken to have one mean free path λ, which isn't calculated. Correlations that make electrons heavier are left out."], "caution": "The crystal's structure or ground state is in some doubt; see the notes after the results.", "structure": {"origin_choice": 2, "cell": {"a": 4.531, "c": 9.943}, "sites": [["La", "2c", 0.25, 0.25, 0.2402], ["Ni", "2a", 0.75, 0.25, 0], ["Ni", "2c", 0.25, 0.25, 0.6171], ["Sn", "2c", 0.25, 0.25, 0.8762], ["Sb", "2b", 0.75, 0.25, 0.5]], "relaxed_in": "r²SCAN", "starting_structure": "a calculated one from the Open Quantum Materials Database"}, "values": {"plasma_frequency_eV": 3.62, "rms_fermi_velocity_1e5_m_per_s": 3.68, "resistivity_times_mean_free_path_1e-16_ohm_m2": 15.4, "lowest_plasma_frequency_eV": 2.63, "highest_plasma_frequency_eV": 4.02, "resistivity_times_mean_free_path_along_best_axis_1e-16_ohm_m2": 12.9, "resistivity_times_mean_free_path_along_worst_axis_1e-16_ohm_m2": 25.0}, "ground_state": {"method": "r²SCAN", "program": "dft", "energy_above_hull_meV_per_atom": 109, "magnetic_order": "none"}, "notes_on_the_results": {"notes": ["The plasma frequency is 4.02 eV in the ab plane and 2.63 along c, with a root mean square of 3.62. On their own k-mesh, these sums have 0.76 states per eV and atom at the Fermi level.", "The resistivity times λ is 12.9 × 10⁻¹⁶ Ω m² in the ab plane and 25.0 along c, with a harmonic mean of 15.4.", "The remaining notes are on the crystal's structure and ground state.", "Another structure of this formula, one from OQMD in space group P4/nmm too but with its atoms arranged differently, lies 101 meV per atom below the crystal."]}, "run_times": {"this_property": ["r²SCAN single point with band energies (10 atoms, 216 k-points, bands at 50 k-points): 10 s on 4 vCPUs (AMD EPYC).", "r²SCAN single point with band energies, 4 runs (10 atoms, 216 k-points): from 8 s (bands at 252 k-points) to 13 s (bands at 320 k-points) on 16 vCPUs, summing to 43 s.", "BoltzTraP2, band interpolation and Boltzmann transport, 3 runs (10 atoms, 6 bands): from 4 s (50 irreducible k-points) to 5 s (108 irreducible k-points) on 4 vCPUs (AMD EPYC), summing to 13 s.", "Together these used 13 vCPU-minutes."]}}